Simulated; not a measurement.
{"formula": "Ba2YbReO6", "space_group": "Fm-3m", "property": "altermagnetism and spin splitting", "method": {"name": "r²SCAN", "program": "dft", "known_error": "Its classing of a given order agreed with a second analysis for all 137 antiferromagnets in our tests, so it is as sure as the calculated order and structure."}, "notes": ["These values belong to the calculated collinear order, which may well not be the real one, and another order would have others.", "The values leave out spin–orbit coupling.", "The remaining notes are on the crystal's structure and ground state.", "r²SCAN binds trivalent Yb too weakly, by about 0.6 eV for each Yb atom beyond its usual error, and divalent YbCl₂ by 0.4, in our tests against measurement. It also puts Yb's filled 4f levels too high, which narrows the gap of a compound of divalent Yb or closes it.", "r²SCAN can give a metal moments that are too large, or that the real one lacks, and can choose the wrong order."], "caution": "The crystal's structure or ground state is in some doubt; see the notes after the results.", "values": {"is_altermagnet": false, "largest_spin_moment_within_a_sphere_μB": 0.68}, "structure": {"cell": {"a": 8.34}, "sites": [["Ba", "8c", 0.25, 0.25, 0.25], ["Yb", "4a", 0, 0, 0], ["Re", "4b", 0.5, 0.5, 0.5], ["O", "24e", 0.2663, 0, 0]], "relaxed_in": "r²SCAN", "starting_structure": "a calculated one from the Materials Project"}, "ground_state": {"method": "r²SCAN", "program": "dft", "energy_above_hull_meV_per_atom": 0, "magnetic_order": "antiferromagnetic", "kind_of_order_is_decided_in_this_method": false}, "notes_on_the_results": {"notes": ["In the calculated order, Re spins are opposed in 2/3 of the Re–Re pairs at 5.90 Å and in none at 8.34 Å. In the calculated order, Yb spins are opposed in 2/3 of the Yb–Yb pairs at 5.90 Å and in none at 8.34 Å. The real crystal's pattern can be another.", "It isn't an altermagnet, since a translation takes one spin's atoms to the other's, which makes the two spins' bands the same at every k-point. None of the orders that were searched is one.", "The remaining notes are on the crystal's structure and ground state.", "The magnetic order is undecided, since the lowest states are too close to rank with confidence.", "In its magnetic order, a distortion strains the crystal by up to 0.5% and shifts atoms by up to 0.02 Å, which is averaged out in the structure that is given.", "With an open 4f shell on Yb, the crystal may really have a gap: in our tests r²SCAN left none in NaYbS₂, to which HSE06 gave 2.2 eV.", "The ground state leaves out spin–orbit coupling, which is strong on Re, and can change or remove the moments, and with them the order and any gap.", "A further run with spin–orbit coupling ended with markedly other moments than the ground state's, which may or may not be the coupling's doing."]}}